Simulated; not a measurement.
{"formula": "MgF2", "space_group": "P4_2/mnm", "property": "a first look at the mean thermal expansion and, from orthorhombic up, each axis's", "method": {"name": "quasi-harmonic phonons in a learned potential, starting from the crystal as relaxed in r²SCAN", "program": "the learned potential PET-OMAD", "settings": {"potential": "PET-OMAD"}, "run_in": "PET-OMAD", "by_quantity": ["bulk modulus: PET-OMAD, Reuss's bound at 300 K, on a structure that the potential relaxed and DFT didn't", "Grüneisen parameter: PET-OMAD, quasi-harmonic to first order, on a structure that the potential relaxed and DFT didn't, at 300 K", "heat capacity: PET-OMAD, quasi-harmonic to first order, at constant pressure, on a structure that the potential relaxed and DFT didn't, at 300 K", "linear thermal expansion: PET-OMAD, quasi-harmonic to first order, on a structure that the potential relaxed and DFT didn't, at 300 K; a mean over directions", "mean linear thermal expansion: PET-OMAD, quasi-harmonic to first order, on a structure that the potential relaxed and DFT didn't; a mean over directions"], "in_general": "The potential, not DFT, relaxes the crystal, whose phonons are calculated with it pulled and pushed. Grüneisen's relation gives the expansion, at the volume of 0 K. A potential's phonons can change erratically with strain. Which axis expands most is often wrong. The potential gives the forces and stresses. Our own scripts relax the crystal and take its compliance and force constants by finite differences, phonopy interpolates those, and the scripts sum over the modes.", "caveats": ["In our test PET-OMAD ranked the axes rightly for only 11 of 22 crystals. It leaves out electrons, spins, defects, melting and other changes of phase, and any anharmonicity beyond the modes' shift with strain.", "This first-order formula was chosen here over the full quasi-harmonic one because it matched measured expansions better, and this crystal may have been among those compared."]}, "caution": "Some of these results are doubtful; see the notes after them.", "values": {"mean_linear_thermal_expansion_at_300_K_by_a_learned_potential_in_10⁻⁶/K": 12.0, "mean_linear_thermal_expansion_from_300_to_1000_K_by_a_learned_potential_in_10⁻⁶/K": 14.4, "mean_Grüneisen_parameter_at_300_K_by_a_learned_potential": 1.09, "thermal_pressure_coefficient_at_300_K_by_a_learned_potential_in_MPa/K": 3.34, "Reuss_bulk_modulus_at_300_K_by_a_learned_potential_in_GPa": "90.5 (and 97.9 at 0 K without vibrations)", "heat_capacity_at_constant_pressure_at_300_K_by_a_learned_potential_in_J/(K·mol_of_atoms)": 20.8, "thermal_expansion_along_a_at_300_K_by_a_learned_potential_in_10⁻⁶/K": 15.8, "thermal_expansion_along_b_at_300_K_by_a_learned_potential_in_10⁻⁶/K": 15.8, "thermal_expansion_along_c_at_300_K_by_a_learned_potential_in_10⁻⁶/K": 4.5}, "structure": {"cell": {"a": 4.622, "c": 3.047}, "sites": [["Mg", "2a", 0, 0, 0], ["F", "4f", 0.3029, 0.3029, 0]], "relaxed_in": "r²SCAN", "starting_structure": "a measured one from the Crystallography Open Database"}, "notes_on_the_results": {"notes": ["Thermal expansion, quasi-harmonic to first order, in the learned potential PET-OMAD, which learned PBEsol. The potential itself relaxed the crystal, to 10.99 Å³ per atom, and every value here is for that structure, which DFT didn't relax. The phonons are on a dense mesh, with the crystal pulled and pushed a little. The axes are those of its cell in P4_2/mnm, with a = 4.64 and c = 3.06 Å. The values along them are very unsure: the length of our pulls alone can part two equivalent directions by 10 × 10⁻⁶/K, as it did when hcp Zr was treated as orthorhombic. In our test PET-OMAD ranked the axes rightly for only 11 of 22 crystals. It leaves out electrons, spins, defects, melting and other changes of phase, and any anharmonicity beyond the modes' shift with strain.", "At 300 K the mean linear coefficient is 12.0 × 10⁻⁶/K: 15.8 across c and 4.5 along c. The mean coefficient is 3.1 at 100 K, 9.0 at 200 K, 13.4 at 400 K, 14.1 at 500 K, 14.8 at 700 K and 15.2 at 1000 K, and averages 14.4 from 300 to 1000 K. The modes and the stiffness are kept as at 0 K, so a real crystal's coefficient usually rises further when hot.", "At 300 K the coefficient is the mean Grüneisen parameter, 1.09, times the heat capacity, 3.06 J/(K cm³), over three times the bulk modulus, 92.8 GPa by Reuss's bound, all at the volume that zero-point motion gives at 0 K. The first two multiply to the thermal pressure coefficient, by which the pressure rises at fixed volume: 3.34 MPa/K.", "The lowest third of the modes, at 163 cm⁻¹ on average and with 74% of their kinetic energy on F, have a Grüneisen parameter of 0.42, and add 1.8 × 10⁻⁶/K to the mean coefficient. For the middle third (308 cm⁻¹, 68% on F) those are 1.28 and 4.8, and for the highest (452 cm⁻¹, 58% on F) 1.79 and 5.5.", "If the cell were held, the thermal pressure would grow by 3.57 across c and 2.70 along c, in MPa/K. The compliances that turn that into strain, at the volume of 0 K, are S₁₁ + S₁₂ = 5.76, S₁₃ = −1.78 and S₃₃ = 6.35 per TPa.", "Zero-point motion changes the static crystal's volume by +1.21%, and warming to 300 K by a further +0.54%. That takes the bulk modulus from the static crystal's 97.9 GPa to 90.5. The heat capacity at 300 K is 20.5 J/(K·mol of atoms) at constant volume, and 20.8 at constant pressure."], "on_the_method": {"caveats": ["The phonons are on a dense mesh, with the crystal pulled and pushed a little. The axes are those of its cell in P4_2/mnm, with a = 4.64 and c = 3.06 Å. The values along them are very unsure: the length of our pulls alone can part two equivalent directions by 10 × 10⁻⁶/K, as it did when hcp Zr was treated as orthorhombic."]}}, "run_times": {"this_calculation": ["The learned potential PET-OMAD, relaxation (6 atoms): 13 s on 4 vCPUs (AMD EPYC).", "The learned potential PET-OMAD, relaxation, and quasi-harmonic phonons in supercells (6-atom unit cell): 94 s on 4 vCPUs (AMD EPYC).", "Together these used 7.1 vCPU-minutes."]}}